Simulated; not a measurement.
{"formula": "Li2Ni5O10", "space_group": "C2/m", "property": "magnetic ordering temperature, exchange couplings and magnons", "method": {"name": "r²SCAN+U (U = 2.4 eV on Ni) fit to collinear orders' energies, with a classical Monte Carlo", "program": "The DFT code and UppASD 6.0.2", "known_error": "On oxides and fluorides with a U it was mostly too low, and came within a quarter of the measured ordering temperature for 7 of 9 in our first test but only 1 of 11 in a second, where it gave 0.1 to 2 times the measured one, and it was far too high for a ferromagnetic iodide."}, "notes": ["These values belong to the calculated collinear order, which may well not be the real one, and another order would have others.", "The couplings are from the energies of collinear orders, with the relaxed crystal held. 19 runs were made, in cells of up to 34 atoms. The k-meshes have 54 to 135 points.", "The Curie–Weiss temperature is much rougher than an ordering temperature, and can have the wrong sign where couplings compete.", "A coupling's neighbours are the number of such pairs that an atom of its first site has, on average.", "With the same couplings, quantum spins S would have mean-field and Curie–Weiss temperatures (S + 1)/S times as large as these classical ones.", "With a U the couplings and magnons may still be too strong. Classical spins order too low, which can hide that in the temperature.", "An element's sites are numbered as they come in the structure.", "The remaining notes are on the crystal's structure and ground state.", "In our tests on oxides, the gap in r²SCAN with a U missed measured ones by 0.5 eV on average, and was about as often too wide as too narrow.", "r²SCAN+U can choose the wrong magnetic order, or give one to a crystal that really has none."], "caution": "The crystal's structure or ground state is in some doubt; see the notes after the results.", "values": {"curie_temperature_K": 8.5, "mean_field_temperature_K": 18, "curie_weiss_temperature_K": 18, "model_keeps_the_order": true, "magnon_bandwidth_meV": 19, "spin_wave_stiffness_meV_Å2": 12, "exchange_stiffness_pJ_per_m": 0.06, "mean_spins_with_what_they_induce_μB": {"Ni3": 1.0}, "chief_couplings": [{"pair": "Ni3–Ni3", "distance_Å": 2.76, "neighbours": 1, "J_meV": 1.34}, {"pair": "Ni3–Ni3", "distance_Å": 4.84, "neighbours": 2, "J_meV": 0.12}, {"pair": "Ni3–Ni3", "distance_Å": 4.94, "neighbours": 2, "J_meV": 0.15}, {"pair": "Ni3–Ni3", "distance_Å": 5.14, "neighbours": 2, "J_meV": -0.03}, {"pair": "Ni3–Ni3", "distance_Å": 5.66, "neighbours": 2, "J_meV": 1.38}, {"pair": "Ni3–Ni3", "distance_Å": 5.83, "neighbours": 2, "J_meV": 0.16}, {"pair": "Ni3–Ni3", "distance_Å": 6.51, "neighbours": 2, "J_meV": -0.02}, {"pair": "Ni3–Ni3", "distance_Å": 7.34, "neighbours": 4, "J_meV": -0.04}]}, "structure": {"cell": {"a": 4.94, "b": 13.832, "c": 5.14, "beta": 108.39}, "sites": [["Li", "4g", 0, 0.1136, 0], ["Ni", "2c", 0, 0, 0.5], ["Ni", "4h", 0, 0.1999, 0.5], ["Ni", "4h", 0, 0.4004, 0.5], ["O", "4i", 0.2588, 0, 0.3057], ["O", "8j", 0.2035, 0.1011, 0.7111], ["O", "8j", 0.2371, 0.3012, 0.6943]], "relaxed_in": "r²SCAN+U (U = 2.4 eV on Ni)", "starting_structure": "a calculated one from the Alexandria database"}, "ground_state": {"method": "r²SCAN+U", "program": "dft", "energy_above_hull_meV_per_atom": 53, "magnetic_order": "ferromagnetic", "kind_of_order_is_decided_in_this_method": false}, "notes_on_the_results": {"notes": ["They are fitted to E = −Σ J e·e over pairs of unit vectors, so a positive J favours parallel spins. There are 10 couplings, out to 7.3 Å, which take in those of longer bonds. Of the couplings, 2 are too small to tell from none, and taken as none. The fit misses the energies by 0.01 meV per spin, where those energies span 4.6 meV per spin.", "All of one atom's couplings add up to: Ni3 +4.73 meV.", "In the model this order is stable against every small turn, so no spiral, canting or other order lies lower.", "The magnons are from linear spin-wave theory without anisotropy. Their stiffness is the geometric mean of three principal values that run from 3.9 to 76 meV Å².", "The remaining notes are on the crystal's structure and ground state.", "Learned potentials relaxed some other structures of this formula and put them higher, and DFT didn't calculate them, so one may still be lower.", "The magnetic order is undecided, since the lowest states are too close to rank with confidence."]}, "run_times": {"this_property": ["r²SCAN+U single point, 19 runs (spin-polarised): from 11 s (34 atoms, 54 k-points) to 92 s (34 atoms, 60 k-points) on 16 vCPUs, summing to 9.1 min.", "UppASD, classical Heisenberg Monte Carlo temperature scan with the model's ground state and spin waves (2 spins and 17 couplings per cell, supercells of some thousands of spins): 13 s on 16 vCPUs (Intel Xeon).", "Together these used 2.5 vCPU-hours."]}}